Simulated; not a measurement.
{"formula": "C13H16N2O5", "space_group": "P-1", "property": "relaxed structure and formation energy", "method": {"name": "r²SCAN+rVV10", "program": "dft", "known_error": "On molecular and organic crystals with hydrogen in our tests, none with a Hubbard U, it put 14 formation energies 0.1 eV per atom below their measured enthalpies, and made volumes 5% too small, on average. Its competing phases and elements may have used any of our builds. Put on one zero, their energies agreed within 0.13 meV per atom in nine of ten, but about one magnetic run in fifty ended in another state."}, "notes": ["The hull is built from a list of measured and predicted phases of these elements, in the same method. Most of those were relaxed by a learned potential and then loosely by DFT, which in a few left the potential's cell as it was.", "The formation energy leaves out zero-point energy, which matters with so much hydrogen, and in our tests those of compounds rich in N–H bonds lay 0.06 to 0.19 eV per atom below their measured enthalpies.", "The cohesive energy is relative to free atoms, and not to free molecules.", "An organic compound can lie far above the hull and still keep, since its bonds change only over high barriers.", "The groups are judged by their atoms' distances, and leave out bonds to metals.", "A label such as C1 counts that element's sites, in the structure's order.", "The formation energy is relative to graphite, H₂ molecules, O₂ molecules and N₂ molecules.", "Our list of phases has no other structure of this formula, so none was compared.", "In a crystal of molecules, the gap in r²SCAN+rVV10 was typically 35 to 45% narrower than by G₀W₀ in our tests."], "caution": "Some of these results are doubtful; see the notes after them.", "values": {"formation_energy_eV_per_atom": -0.268, "energy_above_hull_meV_per_atom": 261, "cohesive_energy_eV_per_atom": 4.75, "band_gap_eV": 2.49, "gap_is_direct": true, "least_direct_gap_eV": 2.49, "density_g_per_cm3": 1.49, "volume_Å3_per_atom": 8.7, "magnetic_order": "none", "covalent_groups_of_non_metals_per_formula_unit": {"C13H16N2O5": 1}, "dimensions_of_bonding": 0, "is_polar": false, "nearest_neighbours_Å": {"H–N": 1.01, "C–H": 1.08, "C–O": 1.22, "O–N": 1.22, "C–C": 1.38}, "neighbours": {"C1 and C5": "3 H at 1.09 to 1.10 Å and 1 C at 1.49 to 1.52 Å", "C2 and C9": "3 C at 1.38 to 1.49 Å", "C3 and C11": "1 H at 1.08 Å and 2 C at 1.38 to 1.40 Å (C–C–C 119 to 123°)", "C4 and C7": "2 H at 1.09 to 1.10 Å (105° apart) and 2 C at 1.51 to 1.52 Å (C–C–C 111 to 113°)", "C6 and C12": "1 N at 1.39 to 1.48 Å and 2 C at 1.38 to 1.41 Å", "C8": "1 O at 1.22 Å, 1 N at 1.38 Å and 1 C at 1.51 Å", "C10": "2 O at 1.22 and 1.34 Å (124° apart) and 1 C at 1.47 Å", "C13": "3 H at 1.09 Å and 1 O at 1.44 Å", "H1, H2, H3, H4, H5, H6, H7, H9, H10, H11, H12, H13, H14, H15 and H16": "1 C at 1.08 to 1.10 Å", "H8": "1 N at 1.01 Å, facing 1 O at 2.49 Å (N–H···O 161°)", "O1 and O5": "1 N at 1.22 to 1.23 Å", "O2 and O4": "1 C at 1.22 Å", "O3": "2 C at 1.34 and 1.44 Å (115° apart)", "N1": "1 H at 1.01 Å and 2 C at 1.38 and 1.39 Å (C–N–C 128°)", "N2": "2 O at 1.22 and 1.23 Å (125° apart) and 1 C at 1.48 Å"}, "lowest_mixture_of_other_formulas": [{"formula": "NH3·H2O", "space_group": "Pbca", "share_of_atoms": 0.389, "formation_energy_eV_per_atom": -0.675}, {"formula": "C", "share_of_atoms": 0.361}, {"formula": "H2O", "space_group": "R-3", "share_of_atoms": 0.25, "formation_energy_eV_per_atom": -1.067, "structure_is_from": "the Materials Project"}], "energy_above_that_mixture_meV_per_atom": 261}, "structure": {"cell": {"a": 7.09, "b": 8.675, "c": 11.165, "alpha": 82.03, "beta": 82.51, "gamma": 67.55}, "sites": [["C", "2i", 0.1494, 0.2872, 0.2804], ["C", "2i", 0.1895, 0.105, 0.3099], ["C", "2i", 0.1948, 1.0073, 0.2207], ["C", "2i", 0.2287, 0.2263, 0.708], ["C", "2i", 0.2423, 0.3233, 0.9069], ["C", "2i", 0.2289, 0.0276, 0.4288], ["C", "2i", 0.2618, 0.1744, 0.8417], ["C", "2i", 0.2634, 0.081, 0.6366], ["C", "2i", 0.238, 0.8352, 0.2427], ["C", "2i", 0.249, 0.7333, 0.145], ["C", "2i", 0.2655, 0.8563, 0.4551], ["C", "2i", 0.2695, 0.7655, 0.362], ["C", "2i", 0.2751, 0.7207, 0.9345], ["H", "2i", 0.0171, 0.3649, 0.336], ["H", "2i", 0.0738, 0.3187, 0.6967], ["H", "2i", 0.0851, 0.4147, 0.9099], ["H", "2i", 0.1195, 0.3263, 0.1857], ["H", "2i", 0.1518, 0.1181, 0.884], ["H", "2i", 0.1528, 0.6717, 0.9456], ["H", "2i", 0.1662, 0.0655, 0.1291], ["H", "2i", 0.1883, 0.2513, 0.4891], ["H", "2i", 0.2865, 0.2852, 0.9998], ["H", "2i", 0.2819, 0.3153, 0.2953], ["H", "2i", 0.2967, 0.7957, 0.5454], ["H", "2i", 0.2647, 0.808, 0.8537], ["H", "2i", 0.3306, 0.2907, 0.6662], ["H", "2i", 0.3406, 0.3876, 0.8595], ["H", "2i", 0.4125, 0.0753, 0.8505], ["H", "2i", 0.423, 0.617, 0.9308], ["O", "2i", 0.1945, 0.5391, 0.4576], ["O", "2i", 0.2505, 0.5912, 0.1621], ["O", "2i", 0.2578, 0.8148, 0.0351], ["O", "2i", 0.3186, 0.9356, 0.6806], ["O", "2i", 0.4963, 0.4905, 0.3641], ["N", "2i", 0.2278, 0.1274, 0.5159], ["N", "2i", 0.3236, 0.5838, 0.3953]], "relaxed_in": "r²SCAN+rVV10", "before_relaxation": {"source": "a measured one from the Crystallography Open Database", "space_group": "P-1", "cell": {"a": 7.637, "b": 8.788, "c": 11.329, "alpha": 81.06, "beta": 78.48, "gamma": 68.39}, "sites": [["C", "2i", 0.1534, 0.2777, 0.2795], ["C", "2i", 0.199, 0.0948, 0.3093], ["C", "2i", 0.2104, 0.9978, 0.2223], ["C", "2i", 0.2208, 0.2244, 0.698], ["C", "2i", 0.2234, 0.3253, 0.8938], ["C", "2i", 0.2305, 0.0219, 0.4256], ["C", "2i", 0.2469, 0.1773, 0.8296], ["C", "2i", 0.249, 0.0805, 0.6302], ["C", "2i", 0.2517, 0.8288, 0.2435], ["C", "2i", 0.2647, 0.7264, 0.1466], ["C", "2i", 0.2689, 0.8534, 0.4517], ["C", "2i", 0.2783, 0.7618, 0.3609], ["C", "2i", 0.2864, 0.7203, 0.9366], ["H", "2i", 0.0393, 0.3358, 0.3309], ["H", "2i", 0.0934, 0.3034, 0.6941], ["H", "2i", 0.0984, 0.4056, 0.8901], ["H", "2i", 0.1347, 0.3065, 0.1965], ["H", "2i", 0.1541, 0.1278, 0.8706], ["H", "2i", 0.177, 0.6875, 0.9469], ["H", "2i", 0.1894, 0.0474, 0.1452], ["H", "2i", 0.1987, 0.2242, 0.4881], ["H", "2i", 0.2393, 0.2909, 0.9769], ["H", "2i", 0.2572, 0.3069, 0.2921], ["H", "2i", 0.2878, 0.8038, 0.5291], ["H", "2i", 0.2905, 0.7907, 0.863], ["H", "2i", 0.3107, 0.2776, 0.6582], ["H", "2i", 0.3177, 0.3727, 0.8551], ["H", "2i", 0.373, 0.0962, 0.8341], ["H", "2i", 0.4001, 0.6246, 0.9326], ["O", "2i", 0.1995, 0.5382, 0.4547], ["O", "2i", 0.2645, 0.5895, 0.1637], ["O", "2i", 0.2735, 0.8078, 0.0379], ["O", "2i", 0.2917, 0.941, 0.6748], ["O", "2i", 0.4876, 0.4931, 0.3635], ["N", "2i", 0.2231, 0.1219, 0.5125], ["N", "2i", 0.325, 0.5839, 0.3944]]}}, "measured": ["Measured at 294 K: a = 7.637 Å, b = 8.788 Å, c = 11.329 Å, α = 81.06°, β = 78.48° and γ = 68.39° (Yuan et al., Acta Crystallographica E, 2008; COD 2217934). The relaxed volume is 9.2% smaller. In the measured cell, the relaxed fractional coordinates put every atom but H within 0.23 Å of its measured place, and every H within 0.47 Å. A measured place of H is often rough, above all where it was found with X-rays, which hardly see H and put it too near the atom that it is bonded to."], "notes_on_the_results": {"notes": ["DFT reaches this structure both by itself and after a learned potential has taken the relaxation's first steps. No distortion of lower symmetry was looked for, except any that an order of spins or orbitals brings, so the crystal may be unstable against one.", "Its volume ends 9% smaller and its cell's a ends 7% shorter than in the measured structure from which it began. The calculation leaves out thermal and zero-point expansion.", "The strongest bonds, judged by their lengths, form separate C₁₃H₁₆O₅N₂ groups, and the shortest contact between those is H–O at 2.15 Å. Between atoms other than H it is O–N at 3.01 Å.", "No moments survive from a start with parallel spins.", "The band gap is direct, at the zone-boundary point k = (0.5, 0, 0). Here k is in the reciprocal axes of the conventional cell."]}, "run_times": {"relaxation_and_ground_state": ["The learned potential PET-MAD, first guess at the structure, which DFT may not use (72 atoms): 78 s on 4 vCPUs (AMD EPYC).", "r²SCAN+rVV10 single point, 2 runs (72 atoms, 18 k-points, spin-polarised): 22 to 24 s each on 16 vCPUs (Intel Xeon).", "r²SCAN+rVV10 relaxation, 5 runs (72 atoms): from 11 s (12 k-points, 2 steps) to 72 s (18 k-points, 16 steps) on 16 vCPUs, summing to 2.5 min.", "r²SCAN+rVV10 single point with band energies, 3 runs (72 atoms, 18 k-points): from 21 s (bands at 15 k-points) to 57 s (bands at 96 k-points) on 16 vCPUs (Intel Xeon), summing to 1.7 min.", "Together these used 86 vCPU-minutes."]}}